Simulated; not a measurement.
{"material": "amorphous Si₀.₉Hf₀.₁O₂ on Ge", "family": "amorphous insulators on silicon, germanium and other cubic channels", "design": {"channel": "Ge", "host": "Si", "guest": "Hf", "share": 0.1, "nitrogen": 0}, "what": "one periodic stack of amorphous Si₀.₉Hf₀.₁O₂ and Ge(001), with two interfaces", "formula": "Hf5Ge88O110Si42", "method": "A stack is periodic, with two abrupt interfaces on Ge(001), and has no native oxide, interlayer, hydrogen or fixed charge. The insulator has just enough extra anions to take the electrons of the faces' cut bonds. The insulator was melted and quenched between the faces by the learned potential PET-MAD, with every mass set to 25 u, under restraints that keep the channel whole, its back bonds free of anions, the anions apart and the film unpolarised. Then r²SCAN relaxed it for up to about eight steps at one k-point, with the channel's inner planes held, and lined up the two sides by the potentials at their atoms. The insulator's edges are medians over 6 cells of the glass alone, which PET-MAD quenched and r²SCAN relaxed. They are from PBE0 with 1/ε∞ of exact exchange, in one snapshot of PET-MAD's zero-point and 300 K vibrations. The channel's edges are HSE06's at r²SCAN's lattice, with the valence edge raised as spin–orbit coupling raises r²SCAN's. The code is our DFT code, but for the channel's lattice and spin–orbit shift and the glass's ε∞, which are VASP's.", "check_against_measurements": {"summary": "This method failed its check, against internal photoemission from one group on 12 channels and photoemission from seven groups on silicon. Between channels, a change in the insulator's conduction edge over the channel's valence edge was 0.68 eV off (root mean square), where 0.5 was allowed and predicting no change gives 0.70. A change of insulator was 0.69 eV off for electrons, against 0.64, and 0.87 for holes, against 0.92. Without silica, both were about twice as far off as predicting no change. Against internal photoemission, the conduction edges of insulators other than silica lay 0.5 eV too low on silicon, on average, and 0.5 eV too high on germanium. Barriers for holes were 0.7 eV too high on average, and Al₂O₃'s and HfO₂'s on silicon 0.9 to 2.3 eV too high. Nine of the alloy channels weren't compared, SiGe among them. The channel's gap, which the barrier for electrons subtracts, is unchecked, as are the density, the permittivity and the bonds.", "properties": {}}, "caveats": ["The potential feels no long-range field, and it sets where the ions near the interface end up, and so the interface's dipole. Melting eight pairs again in r²SCAN moved their mean barriers by up to 0.7 eV, and the standard errors leave that out.", "A stack has a gap if r²SCAN gives it over 0.3 eV at its one k-point. The others are averaged in, and the mean is unsound if they are the majority.", "By our own rule, a cell is partly crystallised if its cations' strongest Bragg peak is over half a perfect crystal's. Glassy ones have 0.15 to 0.4 of it, and some lie between.", "The hybrid's gaps of these glasses can miss those of real films by about 2 eV either way. Silica's is 9.9 eV against a measured 8.9 (Afanas'ev and Stesmans, 2000)."], "this_stack": {"electron_barrier_ev": 3.984, "hole_barrier_ev": 4.53, "r2scan_gap_at_one_k_point_ev": 0.512}, "mean_of_all_stacks": {"electron_barrier_ev": 4.403, "hole_barrier_ev": 4.111, "percent_with_a_gap": 80.0}, "partly_crystallised": false, "strongest_bragg_peak_of_the_cations": 0.233, "mean_atom_of_the_channel_faces": {"bonds_to_insulator_anions": 2.0, "bonds_to_insulator_cations": 0.0, "bonds_along_the_face": 0.0, "share_with_under_four_bonds": 0.062}, "largest_force_left_ev_angstrom": 0.141, "quench_ps": 13.8, "structure_from_learned_potential": {"lattice_angstrom": [[11.361, 0.0, 0.0], [0.0, 11.361, 0.0], [0.0, 0.0, 33.434]], "sites_fractional": [["Ge", 0.9921, 0.0093, 0.4479], ["Ge", 0.3085, 0.2666, 0.4322], ["Ge", 0.0306, 0.497, 0.4284], ["Ge", 0.2126, 0.7323, 0.4275], ["Ge", 0.5491, 0.0098, 0.421], ["Ge", 0.7349, 0.2252, 0.4145], ["Ge", 0.4941, 0.4978, 0.4186], ["Ge", 0.794, 0.7956, 0.4232], ["Ge", 0.1449, 0.3625, 0.3862], ["Ge", 0.3893, 0.1182, 0.3856], ["Ge", 0.1127, 0.8935, 0.3905], ["Ge", 0.3678, 0.6375, 0.3827], ["Ge", 0.6275, 0.3759, 0.3782], ["Ge", 0.8902, 0.1112, 0.3812], ["Ge", 0.6486, 0.8781, 0.3756], ["Ge", 0.8885, 0.6238, 0.388], ["Ge", 0.0051, 0.2515, 0.3418], ["Ge", 0.2499, 0.0012, 0.3441], ["Ge", 0.0033, 0.7554, 0.343], ["Ge", 0.252, 0.4996, 0.341], ["Ge", 0.4977, 0.2484, 0.3391], ["Ge", 0.7606, 0.0092, 0.3355], ["Ge", 0.5036, 0.7539, 0.3405], ["Ge", 0.7571, 0.5081, 0.3414], ["Ge", 0.125, 0.125, 0.2973], ["Ge", 0.375, 0.375, 0.2973], ["Ge", 0.125, 0.625, 0.2973], ["Ge", 0.375, 0.875, 0.2973], ["Ge", 0.625, 0.125, 0.2973], ["Ge", 0.875, 0.375, 0.2973], ["Ge", 0.625, 0.625, 0.2973], ["Ge", 0.875, 0.875, 0.2973], ["Ge", 0.0, 0.0, 0.2548], ["Ge", 0.25, 0.25, 0.2548], ["Ge", 0.0, 0.5, 0.2548], ["Ge", 0.25, 0.75, 0.2548], ["Ge", 0.5, 0.0, 0.2548], ["Ge", 0.75, 0.25, 0.2548], ["Ge", 0.5, 0.5, 0.2548], ["Ge", 0.75, 0.75, 0.2548], ["Ge", 0.125, 0.375, 0.2124], ["Ge", 0.375, 0.125, 0.2124], ["Ge", 0.125, 0.875, 0.2124], ["Ge", 0.375, 0.625, 0.2124], ["Ge", 0.625, 0.375, 0.2124], ["Ge", 0.875, 0.125, 0.2124], ["Ge", 0.625, 0.875, 0.2124], ["Ge", 0.875, 0.625, 0.2124], ["Ge", 0.0, 0.25, 0.1699], ["Ge", 0.25, 0.0, 0.1699], ["Ge", 0.0, 0.75, 0.1699], ["Ge", 0.25, 0.5, 0.1699], ["Ge", 0.5, 0.25, 0.1699], ["Ge", 0.75, 0.0, 0.1699], ["Ge", 0.5, 0.75, 0.1699], ["Ge", 0.75, 0.5, 0.1699], ["Ge", 0.125, 0.125, 0.1274], ["Ge", 0.375, 0.375, 0.1274], ["Ge", 0.125, 0.625, 0.1274], ["Ge", 0.375, 0.875, 0.1274], ["Ge", 0.625, 0.125, 0.1274], ["Ge", 0.875, 0.375, 0.1274], ["Ge", 0.625, 0.625, 0.1274], ["Ge", 0.875, 0.875, 0.1274], ["Ge", 0.0077, 0.9919, 0.0884], ["Ge", 0.2547, 0.2437, 0.0876], ["Ge", 0.9934, 0.5066, 0.0841], ["Ge", 0.2516, 0.7421, 0.0859], ["Ge", 0.505, 0.9991, 0.0838], ["Ge", 0.7516, 0.2515, 0.0822], ["Ge", 0.5033, 0.4972, 0.0839], ["Ge", 0.7503, 0.7472, 0.081], ["Ge", 0.1275, 0.3727, 0.0515], ["Ge", 0.3747, 0.122, 0.0435], ["Ge", 0.1161, 0.8584, 0.0462], ["Ge", 0.3762, 0.6211, 0.0428], ["Ge", 0.6202, 0.376, 0.0365], ["Ge", 0.8965, 0.1217, 0.0477], ["Ge", 0.6329, 0.8847, 0.0379], ["Ge", 0.8673, 0.6164, 0.0344], ["Ge", 0.0268, 0.2451, 0.0058], ["Ge", 0.2602, 0.969, 0.0102], ["Ge", 0.966, 0.7812, 0.9979], ["Ge", 0.2622, 0.4672, 0.008], ["Ge", 0.4715, 0.2585, 0.9964], ["Ge", 0.7847, 0.0105, 0.0001], ["Ge", 0.4774, 0.7718, 0.0026], ["Ge", 0.7409, 0.4914, 0.9837], ["Si", 0.9182, 0.2849, 0.4763], ["O", 0.1179, 0.8467, 0.8946], ["Si", 0.229, 0.2345, 0.6751], ["Si", 0.2155, 0.9175, 0.8022], ["O", 0.7165, 0.3664, 0.9509], ["Hf", 0.5872, 0.9084, 0.8731], ["O", 0.4578, 0.4949, 0.6647], ["O", 0.8972, 0.0827, 0.6487], ["O", 0.5424, 0.8116, 0.6035], ["Si", 0.7764, 0.8452, 0.7595], ["Si", 0.0019, 0.126, 0.6776], ["Si", 0.9314, 0.3193, 0.7421], ["Si", 0.4371, 0.1317, 0.911], ["O", 0.162, 0.4935, 0.9681], ["Hf", 0.2996, 0.2884, 0.7662], ["O", 0.7651, 0.8875, 0.8066], ["O", 0.4789, 0.5385, 0.7418], ["O", 0.5495, 0.0246, 0.8165], ["O", 0.2385, 0.3658, 0.6575], ["O", 0.2733, 0.7885, 0.4729], ["O", 0.0412, 0.0127, 0.7033], ["O", 0.7578, 0.5845, 0.8645], ["O", 0.6029, 0.3621, 0.6234], ["O", 0.5569, 0.5658, 0.9004], ["Si", 0.5844, 0.7942, 0.481], ["Hf", 0.874, 0.643, 0.734], ["O", 0.7795, 0.1616, 0.5872], ["O", 0.4334, 0.9558, 0.552], ["Hf", 0.0679, 0.4933, 0.7824], ["O", 0.9825, 0.089, 0.5631], ["O", 0.9382, 0.4661, 0.8864], ["O", 0.8823, 0.2594, 0.5219], ["O", 0.183, 0.9954, 0.966], ["O", 0.257, 0.4719, 0.7654], ["O", 0.8464, 0.1046, 0.8127], ["O", 0.2576, 0.2891, 0.8252], ["O", 0.1953, 0.983, 0.5594], ["O", 0.8607, 0.5396, 0.6054], ["O", 0.4757, 0.1884, 0.8681], ["Si", 0.6581, 0.8405, 0.6302], ["O", 0.3378, 0.9833, 0.7915], ["Si", 0.9138, 0.418, 0.6244], ["O", 0.6501, 0.2333, 0.8187], ["Si", 0.3578, 0.5764, 0.7634], ["O", 0.9378, 0.9385, 0.8578], ["O", 0.1346, 0.4823, 0.8357], ["O", 0.904, 0.314, 0.9828], ["Si", 0.4511, 0.6422, 0.9191], ["O", 0.3449, 0.9838, 0.6217], ["Si", 0.6831, 0.3218, 0.6613], ["Si", 0.7869, 0.2327, 0.8068], ["Si", 0.1489, 0.9276, 0.7133], ["O", 0.9811, 0.1683, 0.4564], ["Si", 0.3701, 0.0311, 0.6669], ["O", 0.7061, 0.9444, 0.7318], ["O", 0.1971, 0.5807, 0.6797], ["O", 0.9567, 0.2349, 0.7046], ["O", 0.6164, 0.8139, 0.6762], ["O", 0.0671, 0.6346, 0.743], ["O", 0.0455, 0.3221, 0.7723], ["O", 0.5314, 0.9157, 0.4628], ["O", 0.4827, 0.995, 0.9084], ["O", 0.5001, 0.1978, 0.9486], ["O", 0.1451, 0.1851, 0.5237], ["O", 0.3448, 0.156, 0.5617], ["Si", 0.1701, 0.1089, 0.9373], ["Hf", 0.3182, 0.5163, 0.5613], ["Si", 0.4681, 0.9326, 0.7905], ["O", 0.354, 0.5591, 0.9382], ["Si", 0.9317, 0.3275, 0.875], ["Si", 0.0684, 0.964, 0.8732], ["O", 0.6895, 0.1798, 0.6612], ["O", 0.6266, 0.3815, 0.7014], ["O", 0.0588, 0.9795, 0.4952], ["O", 0.2932, 0.686, 0.7409], ["Si", 0.784, 0.6279, 0.6337], ["O", 0.4076, 0.3353, 0.7223], ["O", 0.294, 0.5787, 0.5066], ["O", 0.8685, 0.9103, 0.4503], ["O", 0.1624, 0.622, 0.902], ["Si", 0.544, 0.4925, 0.6258], ["O", 0.122, 0.216, 0.965], ["Si", 0.0641, 0.7221, 0.9083], ["O", 0.7389, 0.6058, 0.9472], ["O", 0.24, 0.3992, 0.8978], ["O", 0.7241, 0.0073, 0.8716], ["O", 0.6613, 0.7706, 0.8957], ["O", 0.9976, 0.4053, 0.4709], ["O", 0.3904, 0.6131, 0.8095], ["Si", 0.1663, 0.4832, 0.6466], ["Si", 0.3266, 0.0204, 0.5751], ["O", 0.6345, 0.1287, 0.4398], ["O", 0.8097, 0.2703, 0.7613], ["O", 0.1166, 0.6186, 0.4456], ["O", 0.2504, 0.7913, 0.8226], ["O", 0.1169, 0.1703, 0.6528], ["O", 0.6494, 0.583, 0.6353], ["Si", 0.1738, 0.6764, 0.7135], ["O", 0.0285, 0.4523, 0.6499], ["O", 0.949, 0.3168, 0.5926], ["Si", 0.3554, 0.7023, 0.4996], ["Si", 0.4935, 0.4355, 0.7075], ["O", 0.1486, 0.9952, 0.8348], ["O", 0.3708, 0.8775, 0.9906], ["O", 0.9083, 0.8173, 0.7446], ["Si", 0.3716, 0.7292, 0.8356], ["O", 0.4744, 0.5213, 0.5855], ["Si", 0.0939, 0.0555, 0.5348], ["O", 0.5014, 0.8784, 0.7482], ["O", 0.8765, 0.8988, 0.9787], ["O", 0.2899, 0.3625, 0.5408], ["Si", 0.178, 0.3599, 0.8557], ["Si", 0.7661, 0.0984, 0.6307], ["O", 0.7238, 0.7111, 0.7555], ["Si", 0.2801, 0.2302, 0.5264], ["O", 0.7699, 0.7613, 0.6169], ["O", 0.2069, 0.2173, 0.7227], ["O", 0.9294, 0.5752, 0.8106], ["O", 0.9167, 0.4623, 0.7378], ["O", 0.853, 0.3257, 0.8351], ["O", 0.0736, 0.0708, 0.9045], ["O", 0.3607, 0.3635, 0.9867], ["O", 0.1466, 0.9051, 0.7612], ["O", 0.8683, 0.2435, 0.9076], ["O", 0.8156, 0.3706, 0.6556], ["Si", 0.821, 0.9856, 0.8369], ["Si", 0.4941, 0.8305, 0.5591], ["O", 0.8427, 0.6358, 0.6776], ["O", 0.3879, 0.7379, 0.5465], ["Si", 0.524, 0.172, 0.8229], ["O", 0.1375, 0.7988, 0.693], ["O", 0.2758, 0.9763, 0.6982], ["O", 0.3288, 0.2084, 0.4809], ["O", 0.6031, 0.8148, 0.5285], ["O", 0.953, 0.6925, 0.8802], ["O", 0.0323, 0.7247, 0.9553], ["O", 0.4408, 0.203, 0.7869], ["O", 0.3934, 0.397, 0.439], ["O", 0.6972, 0.976, 0.6257], ["O", 0.2954, 0.1392, 0.9167], ["Si", 0.809, 0.2563, 0.951], ["Si", 0.5827, 0.9127, 0.7091], ["Si", 0.9003, 0.2065, 0.5662], ["O", 0.5065, 0.7238, 0.9538], ["O", 0.3935, 0.7206, 0.883], ["Si", 0.224, 0.5143, 0.9249], ["O", 0.3511, 0.1706, 0.663], ["O", 0.4827, 0.6922, 0.4766], ["O", 0.7581, 0.1273, 0.9645], ["O", 0.7015, 0.7397, 0.4615], ["Si", 0.6846, 0.6307, 0.9023], ["O", 0.5014, 0.0064, 0.6848], ["Si", 0.899, 0.5777, 0.858], ["O", 0.0633, 0.2812, 0.8679], ["O", 0.201, 0.5335, 0.6032], ["O", 0.4802, 0.8256, 0.8247], ["O", 0.796, 0.3127, 0.4528]]}, "structure_after_r2scan": {"lattice_angstrom": [[11.361, 0.0, 0.0], [0.0, 11.361, 0.0], [0.0, 0.0, 33.434]], "sites_fractional": [["Ge", 0.9825, 0.0153, 0.4434], ["Ge", 0.2955, 0.2627, 0.4294], ["Ge", 0.0241, 0.5003, 0.4268], ["Ge", 0.2066, 0.7334, 0.4265], ["Ge", 0.546, 0.0113, 0.4193], ["Ge", 0.7293, 0.2273, 0.4135], ["Ge", 0.4765, 0.4844, 0.4101], ["Ge", 0.7882, 0.7924, 0.4217], ["Ge", 0.1373, 0.3644, 0.3856], ["Ge", 0.3837, 0.1154, 0.3851], ["Ge", 0.1121, 0.8947, 0.3909], ["Ge", 0.3629, 0.6427, 0.3824], ["Ge", 0.6262, 0.374, 0.3756], ["Ge", 0.8847, 0.1146, 0.382], ["Ge", 0.6467, 0.8791, 0.375], ["Ge", 0.8834, 0.6234, 0.3873], ["Ge", 0.0023, 0.2497, 0.3409], ["Ge", 0.2474, 0.9983, 0.3426], ["Ge", 0.0022, 0.7557, 0.3429], ["Ge", 0.251, 0.4974, 0.3406], ["Ge", 0.4934, 0.2445, 0.3383], ["Ge", 0.7609, 0.0092, 0.3351], ["Ge", 0.5032, 0.7539, 0.3398], ["Ge", 0.756, 0.5083, 0.34], ["Ge", 0.125, 0.125, 0.2973], ["Ge", 0.375, 0.375, 0.2973], ["Ge", 0.125, 0.625, 0.2973], ["Ge", 0.375, 0.875, 0.2973], ["Ge", 0.625, 0.125, 0.2973], ["Ge", 0.875, 0.375, 0.2973], ["Ge", 0.625, 0.625, 0.2973], ["Ge", 0.875, 0.875, 0.2973], ["Ge", 0.0, 0.0, 0.2548], ["Ge", 0.25, 0.25, 0.2548], ["Ge", 0.0, 0.5, 0.2548], ["Ge", 0.25, 0.75, 0.2548], ["Ge", 0.5, 0.0, 0.2548], ["Ge", 0.75, 0.25, 0.2548], ["Ge", 0.5, 0.5, 0.2548], ["Ge", 0.75, 0.75, 0.2548], ["Ge", 0.125, 0.375, 0.2124], ["Ge", 0.375, 0.125, 0.2124], ["Ge", 0.125, 0.875, 0.2124], ["Ge", 0.375, 0.625, 0.2124], ["Ge", 0.625, 0.375, 0.2124], ["Ge", 0.875, 0.125, 0.2124], ["Ge", 0.625, 0.875, 0.2124], ["Ge", 0.875, 0.625, 0.2124], ["Ge", 0.0, 0.25, 0.1699], ["Ge", 0.25, 0.0, 0.1699], ["Ge", 0.0, 0.75, 0.1699], ["Ge", 0.25, 0.5, 0.1699], ["Ge", 0.5, 0.25, 0.1699], ["Ge", 0.75, 0.0, 0.1699], ["Ge", 0.5, 0.75, 0.1699], ["Ge", 0.75, 0.5, 0.1699], ["Ge", 0.125, 0.125, 0.1274], ["Ge", 0.375, 0.375, 0.1274], ["Ge", 0.125, 0.625, 0.1274], ["Ge", 0.375, 0.875, 0.1274], ["Ge", 0.625, 0.125, 0.1274], ["Ge", 0.875, 0.375, 0.1274], ["Ge", 0.625, 0.625, 0.1274], ["Ge", 0.875, 0.875, 0.1274], ["Ge", 0.0053, 0.9941, 0.088], ["Ge", 0.2523, 0.2458, 0.0874], ["Ge", 0.9913, 0.5092, 0.0842], ["Ge", 0.2493, 0.7434, 0.0855], ["Ge", 0.5031, 0.0002, 0.0838], ["Ge", 0.75, 0.2543, 0.0824], ["Ge", 0.5017, 0.4981, 0.0835], ["Ge", 0.7472, 0.7492, 0.0807], ["Ge", 0.1255, 0.3766, 0.0506], ["Ge", 0.3726, 0.1237, 0.043], ["Ge", 0.1146, 0.8614, 0.0454], ["Ge", 0.3742, 0.6229, 0.0417], ["Ge", 0.6187, 0.3762, 0.0356], ["Ge", 0.8943, 0.1264, 0.0473], ["Ge", 0.6293, 0.8869, 0.0365], ["Ge", 0.865, 0.6207, 0.0337], ["Ge", 0.0216, 0.2522, 0.0051], ["Ge", 0.2575, 0.9726, 0.0098], ["Ge", 0.9639, 0.7844, 0.9973], ["Ge", 0.2604, 0.4697, 0.0067], ["Ge", 0.4681, 0.2606, 0.9959], ["Ge", 0.7837, 0.0139, 0.0002], ["Ge", 0.4717, 0.7761, 0.0012], ["Ge", 0.7374, 0.4942, 0.9826], ["Si", 0.9096, 0.2933, 0.4746], ["O", 0.1111, 0.854, 0.8946], ["Si", 0.2185, 0.2439, 0.6725], ["Si", 0.2058, 0.9242, 0.801], ["O", 0.7099, 0.3695, 0.9499], ["Hf", 0.5799, 0.9128, 0.8711], ["O", 0.4499, 0.5004, 0.6624], ["O", 0.8873, 0.0889, 0.6465], ["O", 0.5315, 0.8158, 0.6019], ["Si", 0.766, 0.8525, 0.7584], ["Si", 0.9911, 0.1341, 0.6756], ["Si", 0.9203, 0.3254, 0.7406], ["Si", 0.4312, 0.136, 0.9102], ["O", 0.1594, 0.4966, 0.9669], ["Hf", 0.2954, 0.2944, 0.7636], ["O", 0.7578, 0.8956, 0.8056], ["O", 0.4698, 0.5487, 0.7389], ["O", 0.5409, 0.0293, 0.8157], ["O", 0.2297, 0.3759, 0.6557], ["O", 0.2676, 0.7859, 0.4724], ["O", 0.0317, 0.022, 0.7017], ["O", 0.7535, 0.5925, 0.8627], ["O", 0.5952, 0.3656, 0.622], ["O", 0.5528, 0.5703, 0.8987], ["Si", 0.5777, 0.795, 0.4791], ["Hf", 0.8602, 0.6477, 0.7335], ["O", 0.7674, 0.174, 0.5863], ["O", 0.4073, 0.9407, 0.5493], ["Hf", 0.0606, 0.4992, 0.7793], ["O", 0.9659, 0.0965, 0.5605], ["O", 0.9344, 0.4742, 0.8838], ["O", 0.8692, 0.2698, 0.52], ["O", 0.1753, 0.006, 0.9669], ["O", 0.249, 0.4783, 0.7618], ["O", 0.8398, 0.1116, 0.8123], ["O", 0.2515, 0.3006, 0.8222], ["O", 0.1754, 0.9872, 0.5591], ["O", 0.852, 0.55, 0.6039], ["O", 0.4674, 0.1942, 0.8673], ["Si", 0.6468, 0.8492, 0.6284], ["O", 0.3283, 0.9905, 0.7909], ["Si", 0.9053, 0.4275, 0.6222], ["O", 0.6419, 0.2377, 0.818], ["Si", 0.3478, 0.5846, 0.7603], ["O", 0.9296, 0.9456, 0.858], ["O", 0.1272, 0.4917, 0.8327], ["O", 0.8968, 0.3228, 0.9832], ["Si", 0.4463, 0.6457, 0.9173], ["O", 0.3342, 0.9886, 0.6199], ["Si", 0.6765, 0.3288, 0.6599], ["Si", 0.7785, 0.2386, 0.8062], ["Si", 0.1392, 0.9367, 0.7118], ["O", 0.9742, 0.179, 0.4547], ["Si", 0.3592, 0.0394, 0.6646], ["O", 0.6952, 0.9521, 0.7309], ["O", 0.1895, 0.5939, 0.675], ["O", 0.9448, 0.2418, 0.7029], ["O", 0.6052, 0.8243, 0.6745], ["O", 0.0565, 0.6389, 0.7389], ["O", 0.0342, 0.3286, 0.7709], ["O", 0.5271, 0.9176, 0.4612], ["O", 0.4745, 0.9986, 0.9062], ["O", 0.4968, 0.1981, 0.9481], ["O", 0.1334, 0.19, 0.5232], ["O", 0.3377, 0.1492, 0.5574], ["Si", 0.164, 0.1165, 0.9371], ["Hf", 0.311, 0.517, 0.5575], ["Si", 0.4583, 0.9395, 0.7893], ["O", 0.3507, 0.5605, 0.9362], ["Si", 0.9259, 0.335, 0.8736], ["Si", 0.061, 0.9703, 0.8729], ["O", 0.6824, 0.1867, 0.6609], ["O", 0.6217, 0.3926, 0.6996], ["O", 0.0453, 0.9879, 0.4923], ["O", 0.2818, 0.6937, 0.7381], ["Si", 0.7723, 0.6358, 0.6323], ["O", 0.4054, 0.3419, 0.721], ["O", 0.2936, 0.5681, 0.5006], ["O", 0.8673, 0.9044, 0.447], ["O", 0.1588, 0.6293, 0.9014], ["Si", 0.535, 0.4952, 0.6233], ["O", 0.1122, 0.2256, 0.9629], ["Si", 0.058, 0.7274, 0.9068], ["O", 0.7361, 0.6079, 0.9454], ["O", 0.2313, 0.4066, 0.8953], ["O", 0.7152, 0.0136, 0.8706], ["O", 0.6551, 0.7759, 0.8943], ["O", 0.9883, 0.4141, 0.4697], ["O", 0.3802, 0.6201, 0.8065], ["Si", 0.1583, 0.4926, 0.6432], ["Si", 0.31, 0.0174, 0.5729], ["O", 0.6282, 0.1316, 0.4384], ["O", 0.7999, 0.2762, 0.7606], ["O", 0.1095, 0.6217, 0.4436], ["O", 0.2415, 0.7977, 0.8211], ["O", 0.1052, 0.1806, 0.6508], ["O", 0.638, 0.5896, 0.6313], ["Si", 0.1631, 0.6846, 0.7102], ["O", 0.0206, 0.4617, 0.6473], ["O", 0.9396, 0.3265, 0.5901], ["Si", 0.3515, 0.6942, 0.4961], ["Si", 0.4877, 0.4443, 0.7054], ["O", 0.1385, 0.0005, 0.8337], ["O", 0.3627, 0.8787, 0.988], ["O", 0.8972, 0.8225, 0.7431], ["Si", 0.3627, 0.7342, 0.8337], ["O", 0.4646, 0.5182, 0.5829], ["Si", 0.0779, 0.0607, 0.5327], ["O", 0.4905, 0.887, 0.7467], ["O", 0.8757, 0.9034, 0.9786], ["O", 0.2861, 0.3597, 0.5399], ["Si", 0.1705, 0.3694, 0.8529], ["Si", 0.7557, 0.1067, 0.6291], ["O", 0.7116, 0.7193, 0.7551], ["Si", 0.2699, 0.2288, 0.5243], ["O", 0.7597, 0.7702, 0.6161], ["O", 0.1987, 0.2279, 0.7203], ["O", 0.9203, 0.5806, 0.8073], ["O", 0.9057, 0.4676, 0.7355], ["O", 0.8422, 0.3323, 0.8348], ["O", 0.0692, 0.0779, 0.9037], ["O", 0.3563, 0.3639, 0.9854], ["O", 0.1373, 0.9142, 0.7597], ["O", 0.8683, 0.2527, 0.9078], ["O", 0.8083, 0.378, 0.6533], ["Si", 0.8136, 0.9924, 0.8363], ["Si", 0.4806, 0.8233, 0.5575], ["O", 0.8255, 0.6404, 0.677], ["O", 0.3823, 0.7213, 0.5443], ["Si", 0.5157, 0.1768, 0.8221], ["O", 0.1267, 0.8088, 0.6911], ["O", 0.2654, 0.9861, 0.6965], ["O", 0.3136, 0.2067, 0.4782], ["O", 0.59, 0.8127, 0.5269], ["O", 0.9525, 0.6992, 0.8761], ["O", 0.0187, 0.7245, 0.9531], ["O", 0.4338, 0.2067, 0.7855], ["O", 0.3854, 0.3911, 0.4365], ["O", 0.685, 0.9851, 0.623], ["O", 0.2901, 0.1455, 0.9168], ["Si", 0.805, 0.2622, 0.9507], ["Si", 0.5717, 0.9224, 0.7077], ["Si", 0.8879, 0.2163, 0.5641], ["O", 0.5003, 0.7276, 0.9521], ["O", 0.3867, 0.7216, 0.8808], ["Si", 0.219, 0.5197, 0.9236], ["O", 0.3396, 0.1787, 0.6598], ["O", 0.4775, 0.6923, 0.4727], ["O", 0.7594, 0.1318, 0.9642], ["O", 0.6964, 0.7412, 0.4608], ["Si", 0.6801, 0.636, 0.9009], ["O", 0.4902, 0.0158, 0.6832], ["Si", 0.8939, 0.5849, 0.8552], ["O", 0.0565, 0.2887, 0.8644], ["O", 0.1923, 0.5375, 0.599], ["O", 0.4705, 0.8309, 0.8229], ["O", 0.7875, 0.3206, 0.4507]]}, "definitions": "The barrier for holes is the channel's valence edge less the insulator's, and that for electrons is the insulator's conduction edge less the channel's. By our own rule, the glass's valence edge passes over one filled level for every 20 anions, which in oxides usually puts it 0.2 to 0.7 eV under the highest, and with nitrogen can put it further. Its conduction edge passes over up to as many empty levels that are spread over fewer than ten atoms.", "run_times": ["r²SCAN and HSE06 on the channel's crystal in our DFT code (8 atoms): 44 s on 16 vCPUs (Intel Xeon).", "melt, quench and vibrations of the glass with PET-MAD, 6 runs (114 atoms): 2,569 to 2,647 s each on 4 vCPUs (AMD EPYC).", "r²SCAN relaxation of the glass in our DFT code, 6 runs (114 atoms): 123 to 323 s each on 16 vCPUs (AMD EPYC, Intel Xeon).", "levels of the glass in our DFT code, once with HSE06 and twice with dielectric-dependent PBE0, 6 runs (114 atoms): 223 to 369 s each on 16 vCPUs (AMD EPYC, Intel Xeon).", "melt and quench of the insulator on the channel with PET-MAD, 10 runs (245 atoms): 665 to 1,480 s each on 16 vCPUs (AMD EPYC, Intel Xeon).", "r²SCAN relaxation of the stack in our DFT code, 10 runs (245 atoms): 317 to 953 s each on 16 vCPUs (AMD EPYC, Intel Xeon)."]}